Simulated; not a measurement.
{"formula": "Sr3Ag2O5", "space_group": "Immm", "property": "Bader charges", "method": {"name": "r²SCAN, with Bader's analysis of the density", "program": "our DFT code", "known_error": "In our tests on over 100 crystals, our DFT code's and VASP's mean charges of an element differed by 0.01 e in the median, and by about 0.3 e at most, in perchlorates, where our DFT code's match a calculation with all the electrons."}, "notes": ["Sites are numbered by element in the order of the structure's list, and are given only where an element's atoms differ by 0.05 e or more.", "A Bader charge is not an oxidation state: in a salt it's usually smaller, and in an alloy it also counts how the atoms share the space.", "Our own script averages the atoms' charges, and gives any maximum of the density on a bond between two like atoms of a non-metal or metalloid to those atoms.", "Electrons between the atoms, as in an electride, count as an atom's unless the density has a maximum there."], "caution": "The crystal's structure or ground state is in some doubt; see the notes after the results.", "values": {"mean_charges_e": {"Ag": 0.77, "Sr": 1.58, "O": -1.26}, "charges_of_unlike_sites_e": {"O1": -1.22, "O2": -1.33, "O3": -1.21}, "mean_basin_volumes_Å3": {"Ag": 16.8, "Sr": 16.4, "O": 14.1}}, "structure": {"cell": {"a": 3.426, "b": 4.174, "c": 21.426}, "sites": [["Ag", "4i", 0, 0, 0.4015], ["Sr", "2a", 0, 0, 0], ["Sr", "4i", 0, 0, 0.188], ["O", "2c", 0.5, 0.5, 0], ["O", "4i", 0, 0, 0.3023], ["O", "4j", 0.5, 0, 0.0968]], "relaxed_in": "r²SCAN", "starting_structure": "a calculated one, made by putting other elements into a structure from the Materials Project or the Crystallography Open Database and relaxing it with the learned potential PET-OMat"}, "ground_state": {"method": "r²SCAN", "program": "our DFT code", "energy_above_hull_meV_per_atom": 5, "magnetic_order": "none"}, "notes_on_the_results": {"notes": ["The remaining notes are on the crystal's structure and ground state.", "By the formula's charges, there are holes on its Ag or its anions, which r²SCAN may spread too far. So the real crystal may have moments or a gap, as most other salts with such holes do in our calculations."]}, "run_times": {"this_property": ["Our DFT code, r²SCAN single point with Bader charges (10 atoms, 675 k-points): 37 s on 4 vCPUs (AMD EPYC)."]}}